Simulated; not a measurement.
{"formula": "GaSe2", "space_group": "P-1", "property": "dielectric response", "method": {"name": "r²SCAN perturbation theory for the field, and r²SCAN+rVV10 finite displacements for the vibrations, at 0 K", "program": "dft", "known_error": "In our tests against measurements, in r²SCAN, electronic permittivities of main-group and closed-shell compounds were typically 4% too high (65 crystals), and static ones under 20 were 4% off (85, mostly measured at room temperature)."}, "notes": ["In our tests on crystals that have gaps under 1.5 eV and no Pb or Bi, the electronic permittivity was up to 40% off.", "The indices and the reflectance, at normal incidence, hold well below the gap and above the vibrations, and the polarisability is by Clausius and Mossotti's relation. A single permittivity is a mean over directions, and the single index and the reflectance follow from the mean electronic permittivity. The principal indices are listed lowest first, and the birefringence is their spread.", "Tensors have x along a and y in the plane of a and b, and a Born tensor is that of the atom at its site's listed position, with a row for each direction of the field. An element's sites are numbered in the structure's order.", "The listed frequencies are harmonic, at Γ and transverse, with each degenerate set given once. Stability away from Γ wasn't calculated."], "caution": "Some of these results are doubtful; see the notes after them.", "structure": {"cell": {"a": 3.828, "b": 6.306, "c": 7.015, "alpha": 109.19, "beta": 90.65, "gamma": 91.36}, "sites": [["Ga", "2i", 0.2298, 0.3238, 0.3395], ["Se", "2i", 0.1189, 0.1734, -0.0078], ["Se", "2i", 0.2711, 0.7396, 0.4638]], "relaxed_in": "r²SCAN+rVV10", "starting_structure": "a calculated one from the Alexandria database"}, "values": {"static_permittivity": 9.36, "electronic_permittivity": 6.34, "ionic_permittivity": 3.02, "refractive_index": 2.52, "principal_refractive_indices": [2.292, 2.509, 2.735], "birefringence": 0.443, "reflectance_below_the_gap": 0.186, "electronic_polarisability_Å3_per_formula_unit": 12.2, "static_permittivity_tensor": [[12.9, -0.15, -0.04], [-0.15, 7.05, 1.83], [-0.04, 1.83, 8.17]], "electronic_permittivity_tensor": [[6.57, 0.13, 0.6], [0.13, 6.02, 0.89], [0.6, 0.89, 6.44]], "born_charges_e": [{"site": "Ga", "mean": 2.43, "tensor": [[2.93, 0.11, 0.34], [0.08, 1.63, 0.92], [0.21, 0.54, 2.72]]}, {"site": "Se1", "mean": -0.74, "tensor": [[-0.47, -0.07, -0.2], [-0.11, -0.34, -0.42], [-0.13, -0.14, -1.41]]}, {"site": "Se2", "mean": -1.69, "tensor": [[-2.46, -0.04, -0.14], [0.04, -1.29, -0.5], [-0.08, -0.4, -1.31]]}], "infrared_active_frequencies_cm-1": [32, 76, 168, 190, 244, 287], "permittivity_that_each_adds": [1.06, 0.06, 0.2, 1.04, 0.37, 0.3], "other_optical_frequencies_cm-1": [50, 84, 91, 142, 183, 196, 209, 268, 316], "highest_polar_longitudinal_frequency_cm-1": 309}, "ground_state": {"method": "r²SCAN+rVV10", "program": "dft", "energy_above_hull_meV_per_atom": 105, "magnetic_order": "none"}, "notes_on_the_results": {"notes": ["Light that passes straight through the layers has indices of 2.488 and 2.734, which differ by 0.246. The least direct gap is only 1.10 eV in r²SCAN+rVV10, whose gaps are usually too narrow, so the electronic permittivity and the figures that grow with it may be too large. In our tests r²SCAN's ε∞ was 7% above measurement in GaAs, but 29% in Cu₂O, whose band edge has d states.", "For a field straight across the layers the static permittivity is 5.73. Of the 3.02 that the ions add to the mean permittivity, 1.06 comes from the vibration at 32 cm⁻¹ (kinetic energy 82% Se and 18% Ga), 1.04 from that at 190 cm⁻¹ (51% Se and 49% Ga) and 0.37 from that at 244 cm⁻¹ (54% Ga and 46% Se). The polar vibrations' mean frequency, weighted by what each adds and taken over inverse squares, is 52 cm⁻¹.", "The lowest optical vibration's kinetic energy is 82% Se and 18% Ga, and the highest one's 67% Ga and 33% Se.", "The structure's symmetry forbids piezoelectricity.", "The remaining notes are on the crystal's structure and ground state.", "At its size, the gap in r²SCAN+rVV10 is typically 20 to 40% too narrow, by our tests, and can be under half the real one."]}, "run_times": {"this_property": ["r²SCAN+rVV10 finite-difference Γ-point phonons with their ground state (6 atoms, 140 k-points): 2.2 min on 16 vCPUs (Intel Xeon).", "r²SCAN DFPT permittivity and Born charges with their ground state (6 atoms, 140 k-points, further k-points of its own for the field's response): 39 s on 16 vCPUs (AMD EPYC).", "Together these used 46 vCPU-minutes."]}}